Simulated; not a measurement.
{"formula": "Zr6Ir7Ga16", "space_group": "Fm-3m", "property": "plasma frequency and Fermi velocity", "method": {"name": "r²SCAN", "program": "The DFT code and BoltzTraP2 26.3.1", "known_error": "In our tests on 28 metals, its plasma frequencies missed the measured ones by 13% in the median and were mostly too high, most of all in the magnets Fe and FeSn, at 1.7 and 2.6 times the measured."}, "notes": ["BoltzTraP2 interpolated the bands from 5456 irreducible k-points. The sums over the Fermi surface are at 300 K, without spin–orbit coupling. The plasma frequency is Drude's, unscreened. All electrons are taken to have one mean free path λ, which isn't calculated. Correlations that make electrons heavier are left out."], "structure": {"cell": {"a": 12.337}, "sites": [["Zr", "24e", 0.3048, 0, 0], ["Ir", "4a", 0, 0, 0], ["Ir", "24d", 0, 0.25, 0.25], ["Ga", "32f", 0.1227, 0.1227, 0.1227], ["Ga", "32f", 0.3451, 0.3451, 0.3451]], "relaxed_in": "r²SCAN", "starting_structure": "a calculated one from the Materials Project"}, "values": {"plasma_frequency_eV": 2.35, "rms_fermi_velocity_1e5_m_per_s": 2.58, "resistivity_times_mean_free_path_1e-16_ohm_m2": 25.1}, "ground_state": {"method": "r²SCAN", "program": "dft", "energy_above_hull_meV_per_atom": 54, "magnetic_order": "none"}, "notes_on_the_results": {"notes": ["On their own k-mesh, these sums have 0.51 states per eV and atom at the Fermi level."]}, "run_times": {"this_property": ["r²SCAN single point with band energies, 23 runs (29 atoms, 5×5×5 k-mesh): from 17 s (bands at 16 k-points) to 4.0 min (bands at 779 k-points) on 16 vCPUs (AMD EPYC), summing to 51 min.", "BoltzTraP2, band interpolation and Boltzmann transport, 7 runs (29 atoms, 10 bands): from 3 s (120 irreducible k-points) to 85 s (2,024 irreducible k-points) on 4 vCPUs (Intel Xeon), summing to 2.1 min.", "BoltzTraP2, band interpolation and Boltzmann transport (29 atoms, 10 bands, 5,456 irreducible k-points): 4.8 min on 32 vCPUs (Intel Xeon).", "Together these used 16 vCPU-hours."]}}